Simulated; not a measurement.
{"formula": "LiBa3RuO6", "space_group": "R-3c", "property": "effective masses", "method": {"name": "r²SCAN without spin–orbit coupling or phonons, as the bare bands' conductivity masses, averaged over each edge's carriers at 300 K", "program": "The DFT code and BoltzTraP2 26.3.1"}, "notes": ["A carrier's mass is the harmonic mean over directions.", "The distance to the next band is the least at one k-point, among the states within 0.1 eV of the edge.", "The moments are held in their order, which a real crystal may have lost at 300 K. Another order, even of nearly the same energy, can halve or double a heavy mass.", "Coordinates of k are in the reciprocal axes of the conventional cell.", "The remaining notes are on the crystal's structure and ground state.", "r²SCAN can choose the wrong magnetic order, or give one to a crystal that really has none."], "caution": "Some of these results are doubtful; see the notes after them.", "values": {"electron_mass_mₑ": 11, "electron_masses_by_direction_mₑ": {"in the ab plane": 10, "along c": 13}, "electron_density_of_states_mass_mₑ": 16, "effective_density_of_conduction_states_at_300_K_per_cm3": 1.6e+21, "conduction_bottom_at": "zone-boundary point k = (0.5, 0, 0.5)", "distance_to_the_next_conduction_band_of_its_spin_eV": 0.0, "hole_mass_mₑ": 16, "hole_masses_by_direction_mₑ": {"in the ab plane": 18, "along c": 14}, "hole_density_of_states_mass_mₑ": 18, "effective_density_of_valence_states_at_300_K_per_cm3": 1.9e+21, "valence_top_at": "zone-boundary point k = (0.5, 0, 0.5)", "distance_to_the_next_valence_band_of_its_spin_eV": 0.0}, "structure": {"cell": {"a": 10.166, "c": 11.438}, "sites": [["Li", "6a", 0, 0, 0.25], ["Ba", "18e", 0.3569, 0, 0.25], ["Ru", "6b", 0, 0, 0], ["O", "36f", 0.0171, 0.1636, 0.3965]], "relaxed_in": "r²SCAN", "starting_structure": "a calculated one from the Open Quantum Materials Database"}, "ground_state": {"method": "r²SCAN", "program": "dft", "energy_above_hull_meV_per_atom": 0, "magnetic_order": "antiferromagnetic"}, "notes_on_the_results": {"notes": ["The gap of these bands, 1.64 eV, is well under HSE06's, 2.91, so their edges may be other states than the real ones, or have other shapes.", "The remaining notes are on the crystal's structure and ground state.", "Without a U, the gap in r²SCAN of a compound with moments on an open d shell can be several times too narrow.", "The ground state leaves out spin–orbit coupling, which is strong on Ru, and can change or remove the moments, and with them the order and any gap."], "on_the_method": {"known_error": "We have no test on magnets or on bands as narrow as its electrons' and holes', whose masses depend strongly on the functional, and whose real carriers often hop as small polarons."}}, "run_times": {"this_property": ["r²SCAN single point with band energies, 5 runs (22 atoms, 128 k-points, spin-polarised): from 16 s (bands at 16 k-points) to 92 s (bands at 320 k-points) on 16 vCPUs, summing to 3.6 min.", "BoltzTraP2, band interpolation and Boltzmann transport (22 atoms, 12 bands, 231 irreducible k-points): 4 s on 4 vCPUs (AMD EPYC).", "Together these used 58 vCPU-minutes."]}}